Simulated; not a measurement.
{"formula": "Y12Ni5Zn", "space_group": "Immm", "property": "magnetic ground state among collinear orders", "method": {"name": "r²SCAN", "program": "dft", "known_error": "On metals of V to Ni other than oxides and halides in our tests, it told rightly whether a magnet has a net moment or is an antiferromagnet in 82 of 96, made strong magnets' net moments 14% too large on average, and gave moments to 13 of 22 that have no magnetic order. Its competing phases and elements may have used any of our builds. Put on one zero, their energies agreed within 0.13 meV per atom in nine of ten, but about one magnetic run in fifty ended in another state."}, "values": {"magnetic_order": "none", "kind_of_order_is_decided_in_this_method": true, "net_moment_μB_per_formula_unit": 0.0}, "structure": {"cell": {"a": 9.372, "b": 9.574, "c": 9.772}, "sites": [["Y", "8l", 0, 0.1883, 0.2211], ["Y", "8m", 0.3052, 0, 0.3264], ["Y", "8n", 0.2879, 0.1802, 0], ["Ni", "2a", 0, 0, 0], ["Ni", "4g", 0, 0.3579, 0], ["Ni", "4j", 0.5, 0, 0.12], ["Zn", "2c", 0.5, 0.5, 0]], "relaxed_in": "r²SCAN", "starting_structure": "a calculated one from the Alexandria database"}, "ground_state": {"method": "r²SCAN", "program": "dft", "energy_above_hull_meV_per_atom": 14}, "notes_on_the_results": {"notes": ["No lower state came from starting with parallel or opposed spins."]}}